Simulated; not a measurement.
{"formula": "Lu2MoO6", "space_group": "C2/c", "property": "Seebeck coefficient against doping and temperature", "of": {"carriers": "holes"}, "method": {"name": "Boltzmann equation at a constant relaxation time, on r²SCAN's bands with spin–orbit coupling", "program": "The DFT code and BoltzTraP2 26.3.1", "known_error": "In our only tests with gaps over 1 eV in r²SCAN, on three oxides and TiCoSb, whose gaps reach 2.2 eV, it fell short of all 14 measured coefficients, typically by a third. Our checks add no k-points between the lines that a note describes, so a value can occasionally be off by several times what they show, above all where many bands cross near an edge, as in a supercell."}, "notes": ["r²SCAN puts lutetium's filled 4f level too high, which may make the holes too heavy. In our tests on 66 wide-gap oxides of Lu, their conductivity mass in r²SCAN was typically 1.5 times that on HSE06's bands, and in 20 it was over twice that.", "Each mass is that of one parabolic band with as many holes and the same conductivity or Seebeck coefficient.", "While one sign of carrier conducts, the coefficient depends on how the relaxation time changes with energy, and not on its length. The second set of values has scattering in proportion to the density of states, which in doped crystals missed measurements by more, nearly always falling short, and sometimes had the wrong sign.", "The highest power factor is sought among the dopings of 10¹⁷ to 10²¹ per cm³ that give the coefficient the carriers' own sign, and leave the Fermi level within 0.5 eV of the gap.", "Doping only moves the Fermi level in the static crystal's bands, which is crude at 10²¹ per cm³. Phonon drag and polarons are left out, and whether the crystal can be so doped or so heated isn't calculated.", "The remaining notes are on the crystal's structure and ground state.", "The gap in r²SCAN is typically 20 to 30% too narrow, by our tests."], "caution": "Some of these results are doubtful; see the notes after them.", "structure": {"cell": {"a": 16.21, "b": 10.865, "c": 5.258, "beta": 108.73}, "sites": [["Lu", "4e", 0, 0.1055, 0.25], ["Lu", "4e", 0, 0.638, 0.25], ["Lu", "8f", 0.1663, 0.1164, 0.8761], ["Mo", "8f", 0.1553, 0.3616, 0.4375], ["O", "8f", 0.0706, 0.2338, 0.58], ["O", "8f", 0.0795, 0.4705, 0.487], ["O", "8f", 0.0913, 0.0207, 0.0793], ["O", "8f", 0.1065, 0.2809, 0.1261], ["O", "8f", 0.2281, 0.2961, 0.7456], ["O", "8f", 0.2384, 0.4493, 0.3623]], "relaxed_in": "r²SCAN", "starting_structure": "a calculated one from the Materials Project"}, "values": {"net_doping_per_cm3": [1e+18, 1e+19, 1e+20, 1e+21], "seebeck_coefficient_microvolt_per_K": {"300 K": [665, 466, 266, 51], "600 K": [701, 502, 303, 101], "900 K": [727, 529, 330, 130]}, "seebeck_coefficient_with_scattering_by_density_of_states_microvolt_per_K": {"300 K": [690, 492, 290, 58], "600 K": [705, 507, 306, 84], "900 K": [718, 519, 319, 108]}, "seebeck_coefficient_by_axis_microvolt_per_K": {"best conducting": {"300 K": [665, 466, 265, 50], "600 K": [701, 502, 302, 100], "900 K": [727, 528, 330, 129]}, "second": {"300 K": [null, null, null, 113], "600 K": [null, null, null, null], "900 K": [null, null, null, null]}, "third": {"300 K": [null, null, null, null], "600 K": [null, null, null, null], "900 K": [null, null, null, null]}}, "conductivity_over_relaxation_time_1e18_per_ohm_m_s": {"300 K": [0.0091, 0.091, 0.91, 7.7], "600 K": [0.0079, 0.079, 0.78, 6.7], "900 K": [0.0066, 0.066, 0.65, 5.6]}, "conductivity_over_relaxation_time_by_axis_1e18_per_ohm_m_s": {"best conducting": {"300 K": [0.027, 0.27, 2.7, 23], "600 K": [0.024, 0.24, 2.3, 20], "900 K": [0.02, 0.2, 1.9, 16]}, "second": {"300 K": [null, null, null, 0.11], "600 K": [null, null, null, null], "900 K": [null, null, null, null]}, "third": {"300 K": [null, null, null, null], "600 K": [null, null, null, null], "900 K": [null, null, null, null]}}, "undoped_seebeck_coefficient_microvolt_per_K": {"900 K": 867}, "undoped_seebeck_coefficient_with_scattering_by_density_of_states_microvolt_per_K": {"900 K": 1038}, "undoped_seebeck_coefficient_by_axis_microvolt_per_K": {"best conducting": {"900 K": 901}, "second": {"900 K": null}, "third": {"900 K": null}}, "undoped_conductivity_over_relaxation_time_1e18_per_ohm_m_s": {"900 K": 3.9e-05}, "undoped_conductivity_over_relaxation_time_by_axis_1e18_per_ohm_m_s": {"best conducting": {"900 K": 0.00011}, "second": {"900 K": null}, "third": {"900 K": null}}, "undoped_carriers_of_each_sign_per_cm3": {"900 K": 5100000000000000.0}, "fermi_level_below_the_valence_band_top_eV": {"300 K": [-0.16, -0.1, -0.03, 0.07], "600 K": [-0.34, -0.22, -0.1, 0.06], "900 K": [-0.54, -0.36, -0.18, 0.03]}, "conductivity_mass_in_electron_masses": {"300 K": [3.1, 3.1, 3.1, 3.7], "600 K": [3.6, 3.6, 3.6, 4.2], "900 K": [4.3, 4.3, 4.3, 5.1]}, "seebeck_mass_in_electron_masses": {"300 K": [3.8, 3.8, 3.6, 1.7], "600 K": [2.5, 2.5, 2.4, 1.8], "900 K": [2.0, 2.0, 2.0, 1.7]}, "highest_power_factor_over_relaxation_time_1e10_W_per_m_K2_s": {"300 K": 7.4, "600 K": 9.8, "900 K": 11}, "doping_at_that_power_factor_per_cm3": {"300 K": 2e+20, "600 K": 4e+20, "900 K": 5e+20}, "seebeck_coefficient_at_that_power_factor_microvolt_per_K": {"300 K": 192, "600 K": 188, "900 K": 190}, "gap_of_these_bands_eV": 1.97}, "ground_state": {"method": "r²SCAN", "program": "dft", "energy_above_hull_meV_per_atom": 0, "magnetic_order": "none"}, "notes_on_the_results": {"notes": ["The bands have a gap of 1.97 eV, against a gap of 2.05 eV without spin–orbit coupling.", "Within 0.3 eV of their top, the valence bands have maxima at Γ (one valley) and at Γ (one valley, 0.17 eV lower).", "The sums count the calculated bands' states within 1.2 eV of the band edges, with BoltzTraP2's limit on the Fermi function's argument (fd._FD_XMAX) set to 60. For the second set, our script finds the mean squared velocity at each energy in bins of 0.005 meV, on up to eight randomly shifted k-meshes.", "BoltzTraP2 interpolated the bands from 1,003 k-points that symmetry leaves distinct, and misses further points near the edges by about 1 meV. The crystal's lattice planes lie up to 8.9 Å apart, so each k-point near a band edge was put on a line of 16 across the zone, at right angles to those planes. As a check, the sums were repeated with lines of half as many, with other random shifts. That changes the given tables of Seebeck coefficients and conductivities by 5% or less, with a coefficient's size taken as at least 86 μV/K and at most 500. Any that it changes by over 5%, or doesn't give, is null, as is an axis's coefficient wherever its conductivity is. So is any mass or power factor that rests on one, or itself changes by over 10%, or whose best doping isn't settled.", "The undoped values hang on the gap, and the coefficient above all on the assumption that electrons and holes have the same relaxation time. At 900 K they hold only for a perfect crystal, since a real one's defects can outnumber so few carriers. At 300 and 600 K so few carriers cross the gap that they aren't given.", "The values without an axis are for grains of all orientations side by side. In so low a symmetry the axes are the conductivity's principal ones, which are found anew at each doping and temperature. It can conduct under 5% as well along the second and along the third as it does at best, so the coefficient there is of little use.", "The remaining notes are on the crystal's structure and ground state.", "Learned potentials relaxed some other structures of this formula and put them higher, and DFT didn't calculate them, so one may still be lower."]}, "run_times": {"this_property": ["r²SCAN+SOC single point with band energies, 2 runs (36 atoms, 30 k-points): 2.3 min (bands at 33 k-points) and 4.0 min (bands at 71 k-points) on 16 vCPUs (Intel Xeon).", "r²SCAN+SOC single point with band energies, 9 runs (36 atoms, 30 k-points): from 2.6 min (bands at 104 k-points) to 25 min (bands at 103 k-points) on 16 vCPUs (Intel Xeon), summing to 58 min.", "BoltzTraP2, band interpolation and Boltzmann transport, 2 runs (36 atoms, 25 bands): 20 s (491 irreducible k-points) and 28 s (1,003 irreducible k-points) on 4 vCPUs (AMD EPYC).", "BoltzTraP2, band interpolation and search for valleys (36 atoms, 25 bands, 80 irreducible k-points): 2 s on 4 vCPUs (Intel Xeon).", "Together these used 17 vCPU-hours."]}}